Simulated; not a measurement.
{"material": "amorphous Si₀.₉B₀.₁O₁.₁₉N₀.₅₁ on 4H-SiC", "family": "amorphous insulators on GaN and silicon carbide", "design": {"channel": "4H-SiC", "host": "Si", "guest": "B", "share": 0.1, "nitrogen": 0.3}, "what": "one periodic stack of amorphous Si₀.₉B₀.₁O₁.₁₉N₀.₅₁ and 4H-SiC(0001), with two interfaces", "formula": "B4C120H24N24O56Si157", "method": "Quenched from the melt with the learned potential PET-MAD, and partly relaxed in r²SCAN with the channel's inner planes held. The barriers use this stack's line-up, HSE06 edges for the channel, and dielectric-dependent PBE0 edges for the vibrating glass. The channel is two mirrored halves, whose backs are capped with hydrogen and face each other across a gap.", "check_against_measurements": {"summary": "Barriers for holes were compared with 18 photoemission values from three groups, mostly of simple oxides on GaN. A change of insulator within one group's values was 0.63 eV off, against 1.03 eV for predicting no change, but among the metal oxides alone it was hardly better than predicting no change. Barriers for electrons failed the same check (1.6 eV off, no better than no change), and oxynitrides, the interface's own dipole and the other properties are unchecked.", "properties": {"barrier for holes": {"bar": "missed, with an error in a change of 0.63 eV, where 0.5 was allowed and predicting no change gives 1.03", "least_change_taken_as_resolved": "0.65 eV"}}, "failed": {"barrier for electrons": "an error in a change of 1.63 eV, against a bar of 0.50 and 1.60 for predicting no change"}}, "known_limit": "Against 12 measured cases on GaN and SiC, ten of this method's conduction edges were within about 0.8 eV, as often high as low. MgO's was about 3 eV too low, and that of an oxide of Al and Ti 1.5 eV too high. So a change in the barrier for electrons between insulators was no better than predicting none.", "caveats": ["By our own rule, a cell is partly crystallised if its cations' strongest Bragg peak is over half a perfect crystal's. Glassy ones have 0.15 to 0.4 of it, and some lie between.", "The hybrid's gaps of these glasses can miss those of real films by about 2 eV either way. Silica's is 9.9 eV against a measured 8.9 (Afanas'ev and Stesmans, 2000), and MgO's barriers on GaN are 2.3 eV for holes and 0.1 for electrons, against a measured 1.2 and 2.8 (Supardan and colleagues, 2019)."], "against_photoemission": "This very pair wasn't compared. In the check's SiO₂ on 4H-SiC, the insulator's conduction edge over the channel's valence edge is 0.13 eV above one group's measured value, and the barrier for holes is 0.88 eV above one group's measured value. Nitrogen moves the valence edge, and this design may miss by another amount.", "quench_ps": 13.8, "partly_crystallised": false, "strongest_bragg_peak_of_the_cations": 0.207, "barriers_ev": {"electrons": 3.349, "holes": 0.739}, "r2scan_gap_at_one_k_point_ev": 0.441, "largest_force_left_ev_angstrom": 0.126, "structure_from_learned_potential": {"lattice_angstrom": [[9.228, 5.328, 0.0], [-9.228, 5.328, 0.0], [0.0, 0.0, 44.346]], "sites_fractional": [["Si", 0.9994, 0.4913, 0.6192], ["Si", 0.166, 0.8359, 0.6181], ["Si", 0.9892, 0.9918, 0.6208], ["Si", 0.1671, 0.3335, 0.6175], ["Si", 0.3307, 0.6643, 0.6105], ["Si", 0.3423, 0.1723, 0.6203], ["Si", 0.5021, 0.5135, 0.6209], ["Si", 0.6682, 0.8376, 0.617], ["Si", 0.5008, 0.0033, 0.6106], ["Si", 0.6701, 0.3458, 0.6215], ["Si", 0.8369, 0.6625, 0.6184], ["Si", 0.8358, 0.1616, 0.6176], ["C", 0.164, 0.6658, 0.605], ["C", 0.3338, 0.0025, 0.6038], ["C", 0.1667, 0.1629, 0.6068], ["C", 0.3339, 0.5, 0.6025], ["C", 0.4977, 0.8335, 0.6028], ["C", 0.5009, 0.3419, 0.6055], ["C", 0.6693, 0.6699, 0.6048], ["C", 0.8316, 0.998, 0.6021], ["C", 0.6683, 0.1707, 0.606], ["C", 0.8386, 0.4993, 0.6036], ["C", 0.0001, 0.8334, 0.6042], ["C", 0.0001, 0.3299, 0.603], ["Si", 0.1646, 0.6658, 0.5608], ["Si", 0.3328, 0.0012, 0.5605], ["Si", 0.1663, 0.1655, 0.5626], ["Si", 0.3336, 0.4991, 0.5601], ["Si", 0.5, 0.8334, 0.5594], ["Si", 0.5004, 0.3361, 0.5625], ["Si", 0.6675, 0.6666, 0.5618], ["Si", 0.834, 0.9995, 0.5607], ["Si", 0.6676, 0.1687, 0.5613], ["Si", 0.834, 0.4995, 0.5616], ["Si", 0.9994, 0.8336, 0.5617], ["Si", 0.9996, 0.3323, 0.561], ["C", 0.1667, 0.5, 0.5471], ["C", 0.3333, 0.8333, 0.5471], ["C", 0.1667, 1.0, 0.5471], ["C", 0.3333, 0.3333, 0.5471], ["C", 0.5, 0.6667, 0.5471], ["C", 0.5, 0.1667, 0.5471], ["C", 0.6667, 0.5, 0.5471], ["C", 0.8333, 0.8333, 0.5471], ["C", 0.6667, 1.0, 0.5471], ["C", 0.8333, 0.3333, 0.5471], ["C", 0.0, 0.6667, 0.5471], ["C", 0.0, 0.1667, 0.5471], ["Si", 0.1667, 0.5, 0.5044], ["Si", 0.3333, 0.8333, 0.5044], ["Si", 0.1667, 1.0, 0.5044], ["Si", 0.3333, 0.3333, 0.5044], ["Si", 0.5, 0.6667, 0.5044], ["Si", 0.5, 0.1667, 0.5044], ["Si", 0.6667, 0.5, 0.5044], ["Si", 0.8333, 0.8333, 0.5044], ["Si", 0.6667, 1.0, 0.5044], ["Si", 0.8333, 0.3333, 0.5044], ["Si", 0.0, 0.6667, 0.5044], ["Si", 0.0, 0.1667, 0.5044], ["C", 0.1667, 0.6667, 0.4902], ["C", 0.3333, 0.0, 0.4902], ["C", 0.1667, 0.1667, 0.4902], ["C", 0.3333, 0.5, 0.4902], ["C", 0.5, 0.8333, 0.4902], ["C", 0.5, 0.3333, 0.4902], ["C", 0.6667, 0.6667, 0.4902], ["C", 0.8333, 0.0, 0.4902], ["C", 0.6667, 0.1667, 0.4902], ["C", 0.8333, 0.5, 0.4902], ["C", 0.0, 0.8333, 0.4902], ["C", 0.0, 0.3333, 0.4902], ["Si", 0.1667, 0.6667, 0.4476], ["Si", 0.3333, 0.0, 0.4476], ["Si", 0.1667, 0.1667, 0.4476], ["Si", 0.3333, 0.5, 0.4476], ["Si", 0.5, 0.8333, 0.4476], ["Si", 0.5, 0.3333, 0.4476], ["Si", 0.6667, 0.6667, 0.4476], ["Si", 0.8333, 0.0, 0.4476], ["Si", 0.6667, 0.1667, 0.4476], ["Si", 0.8333, 0.5, 0.4476], ["Si", 0.0, 0.8333, 0.4476], ["Si", 0.0, 0.3333, 0.4476], ["C", 1.0, 0.5, 0.4336], ["C", 0.1667, 0.8333, 0.4336], ["C", 0.0, 0.0, 0.4336], ["C", 0.1667, 0.3333, 0.4336], ["C", 0.3333, 0.6667, 0.4336], ["C", 0.3333, 0.1667, 0.4336], ["C", 0.5, 0.5, 0.4336], ["C", 0.6667, 0.8333, 0.4336], ["C", 0.5, 1.0, 0.4336], ["C", 0.6667, 0.3333, 0.4336], ["C", 0.8333, 0.6667, 0.4336], ["C", 0.8333, 0.1667, 0.4336], ["Si", 1.0, 0.5, 0.3909], ["Si", 0.1667, 0.8333, 0.3909], ["Si", 0.0, 0.0, 0.3909], ["Si", 0.1667, 0.3333, 0.3909], ["Si", 0.3333, 0.6667, 0.3909], ["Si", 0.3333, 0.1667, 0.3909], ["Si", 0.5, 0.5, 0.3909], ["Si", 0.6667, 0.8333, 0.3909], ["Si", 0.5, 1.0, 0.3909], ["Si", 0.6667, 0.3333, 0.3909], ["Si", 0.8333, 0.6667, 0.3909], ["Si", 0.8333, 0.1667, 0.3909], ["C", 0.1667, 0.6667, 0.3766], ["C", 0.3333, 0.0, 0.3766], ["C", 0.1667, 0.1667, 0.3766], ["C", 0.3333, 0.5, 0.3766], ["C", 0.5, 0.8333, 0.3766], ["C", 0.5, 0.3333, 0.3766], ["C", 0.6667, 0.6667, 0.3766], ["C", 0.8333, 0.0, 0.3766], ["C", 0.6667, 0.1667, 0.3766], ["C", 0.8333, 0.5, 0.3766], ["C", 0.0, 0.8333, 0.3766], ["C", 0.0, 0.3333, 0.3766], ["H", 0.1667, 0.6667, 0.3525], ["H", 0.3333, 0.0, 0.3525], ["H", 0.1667, 0.1667, 0.3525], ["H", 0.3333, 0.5, 0.3525], ["H", 0.5, 0.8333, 0.3525], ["H", 0.5, 0.3333, 0.3525], ["H", 0.6667, 0.6667, 0.3525], ["H", 0.8333, 0.0, 0.3525], ["H", 0.6667, 0.1667, 0.3525], ["H", 0.8333, 0.5, 0.3525], ["H", 0.0, 0.8333, 0.3525], ["H", 0.0, 0.3333, 0.3525], ["Si", 0.0016, 0.5104, 0.001], ["Si", 0.1668, 0.8409, 0.0039], ["Si", 0.9996, 0.016, 0.9981], ["Si", 0.1623, 0.3379, 0.002], ["Si", 0.3297, 0.6728, 0.9988], ["Si", 0.332, 0.1692, 0.0017], ["Si", 0.4987, 0.5028, 0.0011], ["Si", 0.6754, 0.8407, 0.9967], ["Si", 0.4959, 0.002, 0.0004], ["Si", 0.6697, 0.3353, 0.9991], ["Si", 0.8369, 0.6731, 1.0], ["Si", 0.8297, 0.1768, 0.9996], ["C", 0.1673, 0.6736, 0.0155], ["C", 0.3333, 0.0037, 0.0161], ["C", 0.1671, 0.1723, 0.0147], ["C", 0.3317, 0.506, 0.0136], ["C", 0.5031, 0.8363, 0.0116], ["C", 0.5019, 0.3359, 0.0135], ["C", 0.669, 0.6722, 0.0127], ["C", 0.8328, 0.0089, 0.0132], ["C", 0.6625, 0.168, 0.0141], ["C", 0.8324, 0.5046, 0.0141], ["C", 0.9993, 0.8442, 0.0136], ["C", 0.9969, 0.3411, 0.015], ["Si", 0.1669, 0.6674, 0.0576], ["Si", 0.3335, 0.0005, 0.058], ["Si", 0.1662, 0.1669, 0.0571], ["Si", 0.3329, 0.5014, 0.0567], ["Si", 0.5012, 0.8338, 0.0559], ["Si", 0.5008, 0.3336, 0.0567], ["Si", 0.6675, 0.6681, 0.0563], ["Si", 0.8331, 0.0015, 0.0562], ["Si", 0.6661, 0.1667, 0.0568], ["Si", 0.8328, 0.5004, 0.0568], ["Si", 0.9995, 0.8358, 0.0568], ["Si", 0.999, 0.3346, 0.0572], ["C", 0.1667, 0.5, 0.0708], ["C", 0.3333, 0.8333, 0.0708], ["C", 0.1667, 1.0, 0.0708], ["C", 0.3333, 0.3333, 0.0708], ["C", 0.5, 0.6667, 0.0708], ["C", 0.5, 0.1667, 0.0708], ["C", 0.6667, 0.5, 0.0708], ["C", 0.8333, 0.8333, 0.0708], ["C", 0.6667, 1.0, 0.0708], ["C", 0.8333, 0.3333, 0.0708], ["C", 0.0, 0.6667, 0.0708], ["C", 0.0, 0.1667, 0.0708], ["Si", 0.1667, 0.5, 0.1136], ["Si", 0.3333, 0.8333, 0.1136], ["Si", 0.1667, 1.0, 0.1136], ["Si", 0.3333, 0.3333, 0.1136], ["Si", 0.5, 0.6667, 0.1136], ["Si", 0.5, 0.1667, 0.1136], ["Si", 0.6667, 0.5, 0.1136], ["Si", 0.8333, 0.8333, 0.1136], ["Si", 0.6667, 1.0, 0.1136], ["Si", 0.8333, 0.3333, 0.1136], ["Si", 0.0, 0.6667, 0.1136], ["Si", 0.0, 0.1667, 0.1136], ["C", 0.1667, 0.6667, 0.1278], ["C", 0.3333, 0.0, 0.1278], ["C", 0.1667, 0.1667, 0.1278], ["C", 0.3333, 0.5, 0.1278], ["C", 0.5, 0.8333, 0.1278], ["C", 0.5, 0.3333, 0.1278], ["C", 0.6667, 0.6667, 0.1278], ["C", 0.8333, 0.0, 0.1278], ["C", 0.6667, 0.1667, 0.1278], ["C", 0.8333, 0.5, 0.1278], ["C", 0.0, 0.8333, 0.1278], ["C", 0.0, 0.3333, 0.1278], ["Si", 0.1667, 0.6667, 0.1703], ["Si", 0.3333, 0.0, 0.1703], ["Si", 0.1667, 0.1667, 0.1703], ["Si", 0.3333, 0.5, 0.1703], ["Si", 0.5, 0.8333, 0.1703], ["Si", 0.5, 0.3333, 0.1703], ["Si", 0.6667, 0.6667, 0.1703], ["Si", 0.8333, 0.0, 0.1703], ["Si", 0.6667, 0.1667, 0.1703], ["Si", 0.8333, 0.5, 0.1703], ["Si", 0.0, 0.8333, 0.1703], ["Si", 0.0, 0.3333, 0.1703], ["C", 1.0, 0.5, 0.1844], ["C", 0.1667, 0.8333, 0.1844], ["C", 0.0, 0.0, 0.1844], ["C", 0.1667, 0.3333, 0.1844], ["C", 0.3333, 0.6667, 0.1844], ["C", 0.3333, 0.1667, 0.1844], ["C", 0.5, 0.5, 0.1844], ["C", 0.6667, 0.8333, 0.1844], ["C", 0.5, 1.0, 0.1844], ["C", 0.6667, 0.3333, 0.1844], ["C", 0.8333, 0.6667, 0.1844], ["C", 0.8333, 0.1667, 0.1844], ["Si", 1.0, 0.5, 0.2271], ["Si", 0.1667, 0.8333, 0.2271], ["Si", 0.0, 0.0, 0.2271], ["Si", 0.1667, 0.3333, 0.2271], ["Si", 0.3333, 0.6667, 0.2271], ["Si", 0.3333, 0.1667, 0.2271], ["Si", 0.5, 0.5, 0.2271], ["Si", 0.6667, 0.8333, 0.2271], ["Si", 0.5, 1.0, 0.2271], ["Si", 0.6667, 0.3333, 0.2271], ["Si", 0.8333, 0.6667, 0.2271], ["Si", 0.8333, 0.1667, 0.2271], ["C", 0.1667, 0.6667, 0.2413], ["C", 0.3333, 0.0, 0.2413], ["C", 0.1667, 0.1667, 0.2413], ["C", 0.3333, 0.5, 0.2413], ["C", 0.5, 0.8333, 0.2413], ["C", 0.5, 0.3333, 0.2413], ["C", 0.6667, 0.6667, 0.2413], ["C", 0.8333, 0.0, 0.2413], ["C", 0.6667, 0.1667, 0.2413], ["C", 0.8333, 0.5, 0.2413], ["C", 0.0, 0.8333, 0.2413], ["C", 0.0, 0.3333, 0.2413], ["H", 0.1667, 0.6667, 0.2655], ["H", 0.3333, 0.0, 0.2655], ["H", 0.1667, 0.1667, 0.2655], ["H", 0.3333, 0.5, 0.2655], ["H", 0.5, 0.8333, 0.2655], ["H", 0.5, 0.3333, 0.2655], ["H", 0.6667, 0.6667, 0.2655], ["H", 0.8333, 0.0, 0.2655], ["H", 0.6667, 0.1667, 0.2655], ["H", 0.8333, 0.5, 0.2655], ["H", 0.0, 0.8333, 0.2655], ["H", 0.0, 0.3333, 0.2655], ["O", 0.1329, 0.3212, 0.9663], ["Si", 0.3295, 0.6545, 0.9269], ["O", 0.0676, 0.1191, 0.7046], ["N", 0.2686, 0.0202, 0.7056], ["N", 0.4763, 0.5546, 0.6585], ["O", 0.9038, 0.0748, 0.7665], ["Si", 0.3777, 0.5061, 0.8456], ["O", 0.714, 0.8507, 0.9604], ["N", 0.7669, 0.1873, 0.8047], ["O", 0.2423, 0.3952, 0.8671], ["O", 0.2887, 0.1247, 0.8565], ["N", 0.2823, 0.4749, 0.924], ["Si", 0.8278, 0.2252, 0.8412], ["Si", 0.0131, 0.687, 0.9493], ["Si", 0.3282, 0.0066, 0.9491], ["N", 0.2646, 0.858, 0.8582], ["O", 0.0213, 0.2436, 0.9125], ["O", 0.7676, 0.5252, 0.884], ["B", 0.0546, 0.3765, 0.6695], ["Si", 0.6207, 0.2051, 0.7423], ["O", 0.1043, 0.0102, 0.7543], ["Si", 0.576, 0.0702, 0.8006], ["N", 0.6818, 0.3775, 0.6578], ["Si", 0.2282, 0.0778, 0.8907], ["O", 0.6076, 0.6955, 0.7995], ["O", 0.7512, 0.971, 0.9052], ["Si", 0.8806, 0.8007, 0.6784], ["Si", 0.0204, 0.0248, 0.7825], ["B", 0.7633, 0.5094, 0.6727], ["N", 0.0469, 0.3768, 0.7804], ["Si", 0.7673, 0.0069, 0.7387], ["O", 0.5819, 0.2586, 0.8741], ["Si", 0.0893, 0.5636, 0.7677], ["O", 0.1364, 0.5736, 0.8503], ["O", 0.3754, 0.1701, 0.6561], ["O", 0.2618, 0.3247, 0.7591], ["O", 0.5456, 0.1876, 0.7097], ["O", 0.7944, 0.3203, 0.9152], ["O", 0.7976, 0.0093, 0.7039], ["Si", 0.4053, 0.1846, 0.6933], ["O", 0.5102, 0.5524, 0.7475], ["N", 0.0331, 0.6275, 0.7987], ["N", 0.3826, 0.3289, 0.7025], ["N", 0.5066, 0.7004, 0.9246], ["B", 0.5696, 0.1476, 0.8565], ["O", 0.4785, 0.7596, 0.7028], ["N", 0.2739, 0.7233, 0.9004], ["O", 0.2376, 0.2137, 0.9076], ["N", 0.1739, 0.3564, 0.6556], ["O", 0.3151, 0.4385, 0.8125], ["Si", 0.2883, 0.7133, 0.8617], ["Si", 0.7536, 0.3686, 0.8832], ["O", 0.7769, 0.6492, 0.7577], ["Si", 0.7595, 0.0094, 0.8694], ["O", 0.685, 0.3704, 0.7537], ["N", 0.2881, 0.4976, 0.7089], ["Si", 0.8023, 0.5282, 0.7392], ["Si", 0.1913, 0.3344, 0.901], ["O", 0.5147, 0.0989, 0.7692], ["O", 0.0192, 0.4727, 0.6555], ["O", 0.6922, 0.3251, 0.9625], ["Si", 0.6462, 0.6852, 0.764], ["Si", 0.1758, 0.8463, 0.6908], ["O", 0.8711, 0.686, 0.9631], ["Si", 0.309, 0.6644, 0.7188], ["O", 0.7363, 0.727, 0.9025], ["Si", 0.1099, 0.0051, 0.7179], ["N", 0.7573, 0.1615, 0.7449], ["Si", 0.8786, 0.2268, 0.7747], ["Si", 0.6439, 0.5678, 0.8862], ["O", 0.9133, 0.1417, 0.8542], ["Si", 0.3634, 0.425, 0.7324], ["Si", 0.1846, 0.8327, 0.8947], ["O", 0.6318, 0.8434, 0.6522], ["O", 0.6806, 0.8433, 0.7508], ["Si", 0.1859, 0.3371, 0.7895], ["N", 0.0122, 0.8286, 0.704], ["O", 0.985, 0.2893, 0.6926], ["O", 0.7207, 0.7436, 0.6945], ["O", 0.549, 0.9064, 0.8029], ["N", 0.8396, 0.2028, 0.9601], ["N", 0.9433, 0.9644, 0.6581], ["N", 0.2569, 0.6515, 0.7545], ["Si", 0.3041, 0.0042, 0.8366], ["O", 0.8441, 0.143, 0.653], ["O", 0.4939, 0.4924, 0.9651], ["Si", 0.9922, 0.1973, 0.9478], ["O", 0.5281, 0.455, 0.9105], ["O", 0.3059, 0.6809, 0.9627], ["O", 0.1814, 0.8494, 0.6539], ["O", 0.3217, 0.1405, 0.9651], ["O", 0.9621, 0.6998, 0.8429], ["O", 0.9401, 0.868, 0.7993], ["Si", 0.6831, 0.8181, 0.9237], ["Si", 0.9354, 0.1126, 0.6819], ["N", 0.4849, 0.0981, 0.8289], ["N", 0.3101, 0.0004, 0.9125], ["O", 0.1919, 0.9345, 0.8085], ["O", 0.4643, 0.9971, 0.9635], ["O", 0.0111, 0.5455, 0.9641], ["N", 0.8442, 0.6533, 0.6564], ["O", 0.7015, 0.8701, 0.8473], ["O", 0.9942, 0.0512, 0.9613], ["O", 0.1059, 0.1696, 0.8027], ["O", 0.1677, 0.8448, 0.9648], ["B", 0.7752, 0.283, 0.9452], ["O", 0.9596, 0.5414, 0.7439], ["Si", 0.5694, 0.7902, 0.8228], ["Si", 0.0304, 0.7851, 0.8104], ["Si", 0.3255, 0.424, 0.6786], ["N", 0.6766, 0.1071, 0.8624], ["O", 0.5391, 0.5344, 0.8563], ["O", 0.0384, 0.7068, 0.9145], ["Si", 0.4556, 0.5215, 0.9318], ["Si", 0.9918, 0.5626, 0.8361], ["N", 0.8658, 0.3939, 0.8518], ["Si", 0.5736, 0.7233, 0.6793], ["N", 0.4151, 0.6848, 0.8443], ["O", 0.2244, 0.7294, 0.6983], ["O", 0.7708, 0.5216, 0.7039], ["O", 0.0855, 0.9211, 0.8866]]}, "structure_after_r2scan": {"lattice_angstrom": [[9.228, 5.328, 0.0], [-9.228, 5.328, 0.0], [0.0, 0.0, 44.346]], "sites_fractional": [["Si", 0.9993, 0.4883, 0.6194], ["Si", 0.1662, 0.8325, 0.6182], ["Si", 0.9892, 0.9882, 0.6207], ["Si", 0.1671, 0.3304, 0.6176], ["Si", 0.3314, 0.6616, 0.6107], ["Si", 0.3421, 0.1686, 0.6202], ["Si", 0.5016, 0.5096, 0.6207], ["Si", 0.6685, 0.8348, 0.6173], ["Si", 0.5009, 0.0011, 0.6107], ["Si", 0.6692, 0.3429, 0.6214], ["Si", 0.8376, 0.6594, 0.6185], ["Si", 0.8359, 0.1586, 0.6178], ["C", 0.1646, 0.6631, 0.6049], ["C", 0.3334, 0.9993, 0.6036], ["C", 0.1669, 0.1602, 0.6067], ["C", 0.3336, 0.4972, 0.6024], ["C", 0.4982, 0.8314, 0.6026], ["C", 0.5, 0.3381, 0.6053], ["C", 0.6696, 0.6674, 0.6048], ["C", 0.8315, 0.9955, 0.6021], ["C", 0.6687, 0.1686, 0.6059], ["C", 0.8384, 0.4961, 0.6035], ["C", 0.0006, 0.8305, 0.6041], ["C", 0.9999, 0.3273, 0.603], ["Si", 0.1648, 0.6653, 0.561], ["Si", 0.3328, 0.0007, 0.5607], ["Si", 0.1663, 0.1649, 0.5628], ["Si", 0.3331, 0.4985, 0.5602], ["Si", 0.5, 0.833, 0.5594], ["Si", 0.5001, 0.3354, 0.5625], ["Si", 0.6678, 0.6663, 0.562], ["Si", 0.834, 0.999, 0.5609], ["Si", 0.6675, 0.1683, 0.5615], ["Si", 0.8342, 0.4991, 0.5618], ["Si", 0.9996, 0.8332, 0.5619], ["Si", 0.9994, 0.3317, 0.5613], ["C", 0.1667, 0.5, 0.5471], ["C", 0.3333, 0.8333, 0.5471], ["C", 0.1667, 1.0, 0.5471], ["C", 0.3333, 0.3333, 0.5471], ["C", 0.5, 0.6667, 0.5471], ["C", 0.5, 0.1667, 0.5471], ["C", 0.6667, 0.5, 0.5471], ["C", 0.8333, 0.8333, 0.5471], ["C", 0.6667, 1.0, 0.5471], ["C", 0.8333, 0.3333, 0.5471], ["C", 0.0, 0.6667, 0.5471], ["C", 0.0, 0.1667, 0.5471], ["Si", 0.1667, 0.5, 0.5044], ["Si", 0.3333, 0.8333, 0.5044], ["Si", 0.1667, 1.0, 0.5044], ["Si", 0.3333, 0.3333, 0.5044], ["Si", 0.5, 0.6667, 0.5044], ["Si", 0.5, 0.1667, 0.5044], ["Si", 0.6667, 0.5, 0.5044], ["Si", 0.8333, 0.8333, 0.5044], ["Si", 0.6667, 1.0, 0.5044], ["Si", 0.8333, 0.3333, 0.5044], ["Si", 0.0, 0.6667, 0.5044], ["Si", 0.0, 0.1667, 0.5044], ["C", 0.1667, 0.6667, 0.4902], ["C", 0.3333, 0.0, 0.4902], ["C", 0.1667, 0.1667, 0.4902], ["C", 0.3333, 0.5, 0.4902], ["C", 0.5, 0.8333, 0.4902], ["C", 0.5, 0.3333, 0.4902], ["C", 0.6667, 0.6667, 0.4902], ["C", 0.8333, 0.0, 0.4902], ["C", 0.6667, 0.1667, 0.4902], ["C", 0.8333, 0.5, 0.4902], ["C", 0.0, 0.8333, 0.4902], ["C", 0.0, 0.3333, 0.4902], ["Si", 0.1667, 0.6667, 0.4476], ["Si", 0.3333, 0.0, 0.4476], ["Si", 0.1667, 0.1667, 0.4476], ["Si", 0.3333, 0.5, 0.4476], ["Si", 0.5, 0.8333, 0.4476], ["Si", 0.5, 0.3333, 0.4476], ["Si", 0.6667, 0.6667, 0.4476], ["Si", 0.8333, 0.0, 0.4476], ["Si", 0.6667, 0.1667, 0.4476], ["Si", 0.8333, 0.5, 0.4476], ["Si", 0.0, 0.8333, 0.4476], ["Si", 0.0, 0.3333, 0.4476], ["C", 1.0, 0.5, 0.4336], ["C", 0.1667, 0.8333, 0.4336], ["C", 0.0, 0.0, 0.4336], ["C", 0.1667, 0.3333, 0.4336], ["C", 0.3333, 0.6667, 0.4336], ["C", 0.3333, 0.1667, 0.4336], ["C", 0.5, 0.5, 0.4336], ["C", 0.6667, 0.8333, 0.4336], ["C", 0.5, 1.0, 0.4336], ["C", 0.6667, 0.3333, 0.4336], ["C", 0.8333, 0.6667, 0.4336], ["C", 0.8333, 0.1667, 0.4336], ["Si", 1.0, 0.5, 0.3909], ["Si", 0.1667, 0.8333, 0.3909], ["Si", 0.0, 0.0, 0.3909], ["Si", 0.1667, 0.3333, 0.3909], ["Si", 0.3333, 0.6667, 0.3909], ["Si", 0.3333, 0.1667, 0.3909], ["Si", 0.5, 0.5, 0.3909], ["Si", 0.6667, 0.8333, 0.3909], ["Si", 0.5, 1.0, 0.3909], ["Si", 0.6667, 0.3333, 0.3909], ["Si", 0.8333, 0.6667, 0.3909], ["Si", 0.8333, 0.1667, 0.3909], ["C", 0.1667, 0.6667, 0.3766], ["C", 0.3333, 0.0, 0.3766], ["C", 0.1667, 0.1667, 0.3766], ["C", 0.3333, 0.5, 0.3766], ["C", 0.5, 0.8333, 0.3766], ["C", 0.5, 0.3333, 0.3766], ["C", 0.6667, 0.6667, 0.3766], ["C", 0.8333, 0.0, 0.3766], ["C", 0.6667, 0.1667, 0.3766], ["C", 0.8333, 0.5, 0.3766], ["C", 0.0, 0.8333, 0.3766], ["C", 0.0, 0.3333, 0.3766], ["H", 0.1667, 0.6667, 0.3525], ["H", 0.3333, 0.0, 0.3525], ["H", 0.1667, 0.1667, 0.3525], ["H", 0.3333, 0.5, 0.3525], ["H", 0.5, 0.8333, 0.3525], ["H", 0.5, 0.3333, 0.3525], ["H", 0.6667, 0.6667, 0.3525], ["H", 0.8333, 0.0, 0.3525], ["H", 0.6667, 0.1667, 0.3525], ["H", 0.8333, 0.5, 0.3525], ["H", 0.0, 0.8333, 0.3525], ["H", 0.0, 0.3333, 0.3525], ["Si", 0.0012, 0.5073, 0.0012], ["Si", 0.1666, 0.8377, 0.0038], ["Si", 0.9993, 0.0124, 0.9982], ["Si", 0.162, 0.3352, 0.0019], ["Si", 0.3301, 0.6691, 0.9987], ["Si", 0.3318, 0.1663, 0.0014], ["Si", 0.499, 0.5, 0.0011], ["Si", 0.6745, 0.8373, 0.9969], ["Si", 0.4955, 0.9991, 0.0004], ["Si", 0.6702, 0.3329, 0.9991], ["Si", 0.8367, 0.6705, 1.0], ["Si", 0.8299, 0.1735, 0.9996], ["C", 0.1677, 0.671, 0.0154], ["C", 0.3328, 0.0011, 0.0162], ["C", 0.1675, 0.17, 0.0147], ["C", 0.3319, 0.5029, 0.0137], ["C", 0.5028, 0.8338, 0.0117], ["C", 0.5019, 0.3333, 0.0135], ["C", 0.6687, 0.6694, 0.0129], ["C", 0.8324, 0.0055, 0.0134], ["C", 0.6624, 0.1653, 0.0142], ["C", 0.8322, 0.5022, 0.0143], ["C", 0.9995, 0.8416, 0.0137], ["C", 0.9971, 0.3388, 0.0151], ["Si", 0.1671, 0.667, 0.0574], ["Si", 0.3333, 0.0001, 0.0578], ["Si", 0.1664, 0.1666, 0.0569], ["Si", 0.3328, 0.5007, 0.0565], ["Si", 0.5012, 0.8333, 0.0557], ["Si", 0.5007, 0.3329, 0.0565], ["Si", 0.6674, 0.6675, 0.0562], ["Si", 0.8329, 0.0009, 0.0561], ["Si", 0.666, 0.1661, 0.0567], ["Si", 0.8325, 0.4999, 0.0567], ["Si", 0.9995, 0.8355, 0.0567], ["Si", 0.999, 0.3343, 0.0571], ["C", 0.1667, 0.5, 0.0708], ["C", 0.3333, 0.8333, 0.0708], ["C", 0.1667, 1.0, 0.0708], ["C", 0.3333, 0.3333, 0.0708], ["C", 0.5, 0.6667, 0.0708], ["C", 0.5, 0.1667, 0.0708], ["C", 0.6667, 0.5, 0.0708], ["C", 0.8333, 0.8333, 0.0708], ["C", 0.6667, 1.0, 0.0708], ["C", 0.8333, 0.3333, 0.0708], ["C", 0.0, 0.6667, 0.0708], ["C", 0.0, 0.1667, 0.0708], ["Si", 0.1667, 0.5, 0.1136], ["Si", 0.3333, 0.8333, 0.1136], ["Si", 0.1667, 1.0, 0.1136], ["Si", 0.3333, 0.3333, 0.1136], ["Si", 0.5, 0.6667, 0.1136], ["Si", 0.5, 0.1667, 0.1136], ["Si", 0.6667, 0.5, 0.1136], ["Si", 0.8333, 0.8333, 0.1136], ["Si", 0.6667, 1.0, 0.1136], ["Si", 0.8333, 0.3333, 0.1136], ["Si", 0.0, 0.6667, 0.1136], ["Si", 0.0, 0.1667, 0.1136], ["C", 0.1667, 0.6667, 0.1278], ["C", 0.3333, 0.0, 0.1278], ["C", 0.1667, 0.1667, 0.1278], ["C", 0.3333, 0.5, 0.1278], ["C", 0.5, 0.8333, 0.1278], ["C", 0.5, 0.3333, 0.1278], ["C", 0.6667, 0.6667, 0.1278], ["C", 0.8333, 0.0, 0.1278], ["C", 0.6667, 0.1667, 0.1278], ["C", 0.8333, 0.5, 0.1278], ["C", 0.0, 0.8333, 0.1278], ["C", 0.0, 0.3333, 0.1278], ["Si", 0.1667, 0.6667, 0.1703], ["Si", 0.3333, 0.0, 0.1703], ["Si", 0.1667, 0.1667, 0.1703], ["Si", 0.3333, 0.5, 0.1703], ["Si", 0.5, 0.8333, 0.1703], ["Si", 0.5, 0.3333, 0.1703], ["Si", 0.6667, 0.6667, 0.1703], ["Si", 0.8333, 0.0, 0.1703], ["Si", 0.6667, 0.1667, 0.1703], ["Si", 0.8333, 0.5, 0.1703], ["Si", 0.0, 0.8333, 0.1703], ["Si", 0.0, 0.3333, 0.1703], ["C", 1.0, 0.5, 0.1844], ["C", 0.1667, 0.8333, 0.1844], ["C", 0.0, 0.0, 0.1844], ["C", 0.1667, 0.3333, 0.1844], ["C", 0.3333, 0.6667, 0.1844], ["C", 0.3333, 0.1667, 0.1844], ["C", 0.5, 0.5, 0.1844], ["C", 0.6667, 0.8333, 0.1844], ["C", 0.5, 1.0, 0.1844], ["C", 0.6667, 0.3333, 0.1844], ["C", 0.8333, 0.6667, 0.1844], ["C", 0.8333, 0.1667, 0.1844], ["Si", 1.0, 0.5, 0.2271], ["Si", 0.1667, 0.8333, 0.2271], ["Si", 0.0, 0.0, 0.2271], ["Si", 0.1667, 0.3333, 0.2271], ["Si", 0.3333, 0.6667, 0.2271], ["Si", 0.3333, 0.1667, 0.2271], ["Si", 0.5, 0.5, 0.2271], ["Si", 0.6667, 0.8333, 0.2271], ["Si", 0.5, 1.0, 0.2271], ["Si", 0.6667, 0.3333, 0.2271], ["Si", 0.8333, 0.6667, 0.2271], ["Si", 0.8333, 0.1667, 0.2271], ["C", 0.1667, 0.6667, 0.2413], ["C", 0.3333, 0.0, 0.2413], ["C", 0.1667, 0.1667, 0.2413], ["C", 0.3333, 0.5, 0.2413], ["C", 0.5, 0.8333, 0.2413], ["C", 0.5, 0.3333, 0.2413], ["C", 0.6667, 0.6667, 0.2413], ["C", 0.8333, 0.0, 0.2413], ["C", 0.6667, 0.1667, 0.2413], ["C", 0.8333, 0.5, 0.2413], ["C", 0.0, 0.8333, 0.2413], ["C", 0.0, 0.3333, 0.2413], ["H", 0.1667, 0.6667, 0.2655], ["H", 0.3333, 0.0, 0.2655], ["H", 0.1667, 0.1667, 0.2655], ["H", 0.3333, 0.5, 0.2655], ["H", 0.5, 0.8333, 0.2655], ["H", 0.5, 0.3333, 0.2655], ["H", 0.6667, 0.6667, 0.2655], ["H", 0.8333, 0.0, 0.2655], ["H", 0.6667, 0.1667, 0.2655], ["H", 0.8333, 0.5, 0.2655], ["H", 0.0, 0.8333, 0.2655], ["H", 0.0, 0.3333, 0.2655], ["O", 0.1301, 0.3165, 0.9663], ["Si", 0.3292, 0.6414, 0.9268], ["O", 0.0676, 0.111, 0.7047], ["N", 0.271, 0.0138, 0.705], ["N", 0.4737, 0.5497, 0.6583], ["O", 0.9059, 0.0609, 0.7664], ["Si", 0.3787, 0.4926, 0.8455], ["O", 0.7107, 0.8428, 0.9607], ["N", 0.7686, 0.1735, 0.8043], ["O", 0.2428, 0.3838, 0.8671], ["O", 0.2918, 0.1112, 0.8558], ["N", 0.2831, 0.4613, 0.9241], ["Si", 0.8294, 0.2109, 0.8409], ["Si", 0.0122, 0.6816, 0.9492], ["Si", 0.3279, 0.0019, 0.9488], ["N", 0.2701, 0.8469, 0.8582], ["O", 0.0215, 0.2337, 0.9125], ["O", 0.7669, 0.511, 0.8832], ["B", 0.0546, 0.37, 0.6697], ["Si", 0.6229, 0.1907, 0.7417], ["O", 0.108, 0.0003, 0.754], ["Si", 0.5786, 0.0545, 0.7998], ["N", 0.6784, 0.373, 0.6577], ["Si", 0.2292, 0.0651, 0.8898], ["O", 0.611, 0.6806, 0.7995], ["O", 0.7547, 0.9572, 0.9048], ["Si", 0.8829, 0.7934, 0.6784], ["Si", 0.0234, 0.0115, 0.7824], ["B", 0.765, 0.5029, 0.6728], ["N", 0.0501, 0.3631, 0.7803], ["Si", 0.7701, 0.9938, 0.7388], ["O", 0.5818, 0.2429, 0.8735], ["Si", 0.0902, 0.5493, 0.7679], ["O", 0.1359, 0.5597, 0.8504], ["O", 0.3765, 0.1638, 0.6557], ["O", 0.2647, 0.311, 0.759], ["O", 0.5472, 0.1757, 0.7091], ["O", 0.7927, 0.3105, 0.9152], ["O", 0.7976, 0.9968, 0.7037], ["Si", 0.4083, 0.1777, 0.6929], ["O", 0.5108, 0.5417, 0.7474], ["N", 0.0331, 0.6123, 0.7987], ["N", 0.3843, 0.3212, 0.702], ["N", 0.5068, 0.688, 0.9237], ["B", 0.57, 0.1315, 0.856], ["O", 0.4787, 0.7496, 0.7032], ["N", 0.2721, 0.7084, 0.9002], ["O", 0.2355, 0.1992, 0.907], ["N", 0.1744, 0.3513, 0.6557], ["O", 0.3184, 0.4226, 0.8125], ["Si", 0.2883, 0.6989, 0.8613], ["Si", 0.7528, 0.3544, 0.8825], ["O", 0.7777, 0.633, 0.7576], ["Si", 0.7612, 0.9949, 0.8689], ["O", 0.6848, 0.3553, 0.7532], ["N", 0.2871, 0.4875, 0.7093], ["Si", 0.8041, 0.513, 0.7392], ["Si", 0.1915, 0.3216, 0.9008], ["O", 0.5169, 0.0817, 0.7683], ["O", 0.02, 0.4669, 0.6555], ["O", 0.6939, 0.3222, 0.9626], ["Si", 0.6488, 0.671, 0.764], ["Si", 0.1775, 0.8391, 0.6909], ["O", 0.8719, 0.6829, 0.9632], ["Si", 0.3086, 0.6549, 0.7193], ["O", 0.7387, 0.7114, 0.9045], ["Si", 0.1127, 0.9985, 0.7177], ["N", 0.7608, 0.1488, 0.7445], ["Si", 0.8814, 0.2138, 0.7745], ["Si", 0.6454, 0.5549, 0.8868], ["O", 0.9148, 0.1266, 0.8536], ["Si", 0.364, 0.4147, 0.7324], ["Si", 0.1864, 0.8204, 0.8944], ["O", 0.6296, 0.8372, 0.6525], ["O", 0.6855, 0.8292, 0.7504], ["Si", 0.1884, 0.323, 0.7895], ["N", 0.0143, 0.8221, 0.7039], ["O", 0.9834, 0.2813, 0.6925], ["O", 0.7211, 0.7327, 0.6937], ["O", 0.5535, 0.8916, 0.8022], ["N", 0.8391, 0.1975, 0.9601], ["N", 0.9428, 0.9572, 0.658], ["N", 0.2573, 0.6424, 0.7548], ["Si", 0.3071, 0.9901, 0.8359], ["O", 0.8459, 0.1368, 0.6529], ["O", 0.4954, 0.487, 0.9652], ["Si", 0.991, 0.1912, 0.9477], ["O", 0.5302, 0.4413, 0.9112], ["O", 0.3077, 0.6719, 0.9626], ["O", 0.1833, 0.8432, 0.654], ["O", 0.3209, 0.1354, 0.9649], ["O", 0.9643, 0.6872, 0.8428], ["O", 0.9421, 0.8533, 0.7986], ["Si", 0.6837, 0.8061, 0.9238], ["Si", 0.9349, 0.105, 0.6821], ["N", 0.4876, 0.0829, 0.8281], ["N", 0.3097, 0.9892, 0.9126], ["O", 0.1934, 0.9181, 0.8081], ["O", 0.4629, 0.9925, 0.9638], ["O", 0.0096, 0.5411, 0.9644], ["N", 0.8491, 0.6475, 0.6563], ["O", 0.7018, 0.8536, 0.8474], ["O", 0.9933, 0.0461, 0.9616], ["O", 0.1086, 0.1554, 0.8027], ["O", 0.167, 0.8403, 0.9648], ["B", 0.7748, 0.2773, 0.9452], ["O", 0.96, 0.5239, 0.7439], ["Si", 0.571, 0.7751, 0.8226], ["Si", 0.0317, 0.7699, 0.8101], ["Si", 0.3256, 0.4168, 0.6789], ["N", 0.6788, 0.0931, 0.8623], ["O", 0.5397, 0.5224, 0.8571], ["O", 0.0401, 0.6978, 0.9148], ["Si", 0.4566, 0.5101, 0.9315], ["Si", 0.9916, 0.5485, 0.8359], ["N", 0.866, 0.3793, 0.8515], ["Si", 0.5741, 0.716, 0.6793], ["N", 0.4148, 0.6702, 0.8435], ["O", 0.2268, 0.7225, 0.6983], ["O", 0.7765, 0.5135, 0.7038], ["O", 0.0872, 0.9083, 0.8855]]}, "definitions": "The barrier for holes is the channel's valence edge less the insulator's, and that for electrons is the insulator's conduction edge less the channel's. By our own rule, the glass's valence edge passes over one filled level for every 20 anions, which in oxides usually puts it 0.2 to 0.7 eV under the highest, and with nitrogen can put it further. Its conduction edge passes over up to as many empty levels that are spread over fewer than ten atoms.", "run_times": ["r²SCAN and HSE06 on the channel's crystal (8 atoms): 8 s on 16 vCPUs (Intel Xeon).", "melt, quench and vibrations of the glass with PET-MAD, 6 runs (121 atoms): 959 to 3,407 s each on 4 vCPUs (AMD EPYC, Intel Xeon).", "r²SCAN relaxation of the glass in the DFT code, 6 runs (121 atoms): 164 to 285 s each on 16 vCPUs (AMD EPYC, Intel Xeon).", "levels of the glass in the DFT code, once with HSE06 and twice with dielectric-dependent PBE0, 6 runs (121 atoms): 162 to 346 s each on 16 vCPUs (AMD EPYC, Intel Xeon).", "melt and quench of the insulator on the channel with PET-MAD, 10 runs (289 atoms): 600 to 1,843 s each on 16 vCPUs (Intel Xeon).", "r²SCAN relaxation of the stack in the DFT code, 10 runs (385 atoms): 162 to 666 s each on 16 vCPUs (AMD EPYC, Intel Xeon)."]}